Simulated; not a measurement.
{"formula": "LuFe2O4", "space_group": "P2/c", "property": "the elastic constants, and the bulk, shear and Young's moduli, in a hybrid", "method": {"name": "small strains in a hybrid, starting from the crystal as relaxed in HSEsol", "program": "dft", "run_in": "HSEsol", "as_run": ["The DFT code strained the relaxed crystal in HSEsol. Its stresses aren't corrected for its coarse k-mesh, since we make no such correction for a magnetic insulator."], "in_general": "The crystal is strained slightly along each independent direction, in the hybrid that relaxed it and its own magnetic order. Each cell's atoms are relaxed on a coarse k-mesh, and r²SCAN's change of stress on a fine one corrects for that, except in a magnetic or correlated insulator, or where a strain nearly closes r²SCAN's gap. The moduli are Hill's means at 0 K. The DFT code relaxes the crystal and each strained cell's atoms, and gives the stresses. Our own scripts combine them and fit the constants."}, "notes": ["The DFT code strained the relaxed crystal in HSEsol. Its stresses aren't corrected for its coarse k-mesh, since we make no such correction for a magnetic insulator."], "caution": "Some of these results are doubtful; see the notes after them.", "values": {"bulk_modulus_in_GPa": null, "shear_modulus_in_GPa": null, "Young's_modulus_in_GPa": null}, "structure": {"cell": {"a": 8.468, "b": 3.454, "c": 5.826, "beta": 104.12}, "sites": [["Lu", "2e", 0, 0.2503, 0.25], ["Fe", "4g", 0.3639, 0.2481, 0.0561], ["O", "4g", 0.1256, 0.2495, 0.9589], ["O", "4g", 0.3825, 0.2541, 0.4001]], "relaxed_in": "HSEsol", "starting_structure": "a calculated one from the Materials Project"}, "notes_on_the_results": {"notes": ["Stiffness: a strain of about 1% moves atoms by up to 0.18 Å, too far for the stresses to be taken as linear in it, so there are no reliable elastic constants. The crystal is very soft along that motion, or unstable. Atoms of the site O2 move furthest, one of them roughly along c, under the strain ε₂ = −1%, ε₄ = −0.4%, ε₆ = −1.5% (x along a and y in the plane of a and b).", "A linear fit to the stresses all the same gives, in GPa, C₁₁ = 251, C₁₂ = 142, C₁₃ = 125, C₂₂ = 261, C₂₃ = 146, C₃₃ = 240, C₄₄ = 69.3, C₅₅ = 53.3, C₆₆ = 36.6, C₁₅ = −1.5, C₂₅ = −14.4, C₃₅ = −17.6, C₄₆ = −3.1 (atoms relaxed under strains of about 1%, x along a and y in the plane of a and b). Hill's mean of those gives a bulk modulus of 174 GPa and a shear modulus of 52.8 GPa. These numbers may be far off, and don't count as results."]}, "run_times": {"this_calculation": ["HSEsol relaxation in a fixed cell for the elastic constants, 8 runs (28 atoms, 30 k-points, spin-polarised): from 15 min (5 steps) to 2.7 h (20 steps) on 32 vCPUs, summing to 8.0 h.", "HSEsol relaxation in a fixed cell for the elastic constants, unconverged (28 atoms, 30 k-points, spin-polarised, 26 steps): 2.7 h on 32 vCPUs (AMD EPYC).", "HSEsol single point for the elastic constants (28 atoms, 30 k-points, spin-polarised): 13 min on 32 vCPUs (Intel Xeon).", "Together these used 351 vCPU-hours."]}}